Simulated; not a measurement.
{"formula": "Sr2Cu4AgSb3", "space_group": "P-4m2", "property": "optical response and colour of a metal", "method": {"name": "r²SCAN", "program": "dft", "known_error": "In our tests on 21 metals, its reflectance near 633 nm missed the measured one by 4 percentage points in the median, but by 19 to 28 in copper, TiN and AuAl₂, and in an earlier test by 38 in VN."}, "notes": ["The spectrum is that of independent particles, without local fields or spin–orbit coupling. The free electrons' damping isn't calculated, but taken as 0.1 eV. The transitions between bands are smeared by 0.1 eV, and their lifetimes, which would smooth peaks and dips, are left out.", "A reflectance is a flat surface's at normal incidence, and the colour is that of its mirror reflection in daylight. They and ε are means over polarisations. The film is free-standing and has that mean ε, and the sunlight is AM1.5G. The sphere is far smaller than the wavelength, and a value for a range is a mean over photon energy. The dip is the lowest clear local minimum from 390 to 750 nm, and its place is only rough.", "r²SCAN puts the filled d bands of Cu too high, so any transitions from them begin too low, in a true metal by some tenths of an eV.", "The lowest plasmon is taken as the first energy at which ε₁ rises through zero with an ε₂ under 2, or under 5 if that zero is sharp. The strongest peak of energy loss can lie far higher. Over 8 eV ε₁ often grazes zero, so the plasmon can be many eV wide, and another zero could have counted. Its energy hasn't been tested against measurement."], "values": {"unscreened_plasma_energy_of_free_electrons_eV": 3.54, "least_unscreened_plasma_energy_over_polarisations_eV": 2.32, "polarisation_of_plasmon_and_onset": "across c", "lowest_plasmon_eV": 12.87, "interband_onset_eV": null, "reflectance_percent": {"450 nm": 47, "550 nm": 40, "633 nm": 47, "650 nm": 46}, "permittivity_at_633_nm": {"ε1": 5.1, "ε2": 16}, "dip_in_reflectance": {"wavelength_nm": 530, "reflectance_percent": 40}, "interband_ε2": {"0.5 eV": 23, "0.75 eV": 12, "1 eV": 15, "1.25 eV": 17, "1.5 eV": 13, "2 eV": 16, "3 eV": 13, "5 eV": 6.6}, "colour_CIELAB": {"L*": 71, "a*": 8, "b*": -3, "C*": 8}, "sunlight_absorbed_by_an_opaque_piece_percent": 53, "daylight_through_a_10_nm_film_percent": 34, "width_of_hyperbolic_range_eV": 0.08, "absorption_of_a_small_sphere_in_water_um2_per_um3": {"400 to 700 nm": 14, "700 to 1350 nm": 7.8}, "mean_interband_ε2_from_800_to_2500_nm": 15}, "structure": {"cell": {"a": 4.488, "c": 10.702}, "sites": [["Sr", "2g", 0, 0.5, 0.2453], ["Cu", "1a", 0, 0, 0], ["Cu", "1b", 0.5, 0.5, 0], ["Cu", "2g", 0, 0.5, 0.6274], ["Ag", "1c", 0.5, 0.5, 0.5], ["Sb", "1d", 0, 0, 0.5], ["Sb", "2g", 0, 0.5, 0.8668]], "relaxed_in": "r²SCAN", "starting_structure": "a calculated one from the Alexandria database"}, "ground_state": {"method": "r²SCAN", "program": "dft", "energy_above_hull_meV_per_atom": 48, "magnetic_order": "none"}, "notes_on_the_results": {"notes": ["The free electrons' plasma energy is 3.54 eV (4.0 across c and 2.3 along c). The plasmon is given for light polarised across c, where the crystal conducts best. That polarisation's ε₁ first rises through zero at 1.16 eV, but with an ε₂ of 9.4 that is too damped to count as a plasmon. The lowest zero that is sharp, or has little loss, is the plasmon at 12.87 eV.", "Up to 8 eV, the mean ε₂ of the transitions between bands has local peaks of 16 at 1.2 eV and 17 at 2.7 eV. For light polarised across c, the ε₂ of the transitions between bands is already over 1 at 0.3 eV, the lowest energy that is looked at, so no onset is given. A clear window, in which it stays under 1 just above the plasmon, is looked for only where the plasmon lies under 5 eV.", "At 633 nm, by axis, ε is 9.0 + 15i across c and −2.7 + 19i along c. Depending on the polarisation, it reflects 43% across c and 56% along c, a contrast of 13 points.", "Between 0.5 and 5 eV, a small sphere of it in water absorbs with its most prominent peak at 1.13 eV, where its cross-section for each volume is 8.7 μm² per μm³ and ε is −0.63 + 9.5i for the polarisation that absorbs most. By 5 eV that cross-section has risen further, to 76. The sphere's plasmon needs ε₁ near −3.5 and a small ε₂.", "From 0.74 eV to 0.82 eV the crystal is hyperbolic: ε₁ is negative for one polarisation and positive for another, and in both larger in size than ε₂. The loss matters least at 0.75 eV, where ε is −19 + 16i across c and 14 + 12i along c. Its lower end is set by the positive ε₁, and just beyond it ε is 12 + 12i along c. Its upper end is set by the negative ε₁, and just beyond it ε is −13 + 13i across c."]}, "run_times": {"this_property": ["r²SCAN single point with independent-particle optics (10 atoms, 294 k-points, 147-point k-mesh for the optics, 153 bands, k·p interpolation between the k-points): 98 s on 4 vCPUs (AMD EPYC)."]}}